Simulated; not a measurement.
{"title": "Further dissociation, on bare α-Al₂O₃(0001): first TiCl₄ dissociates at its bond to Cl; and in this step the fragment gives Cl to the face", "sort": "further dissociation", "process": "Steps of this sort occur in chemical vapour and atomic layer deposition. These molecules and this surface are one of many combinations that were calculated for comparison, and need not be a working process.", "equation": "TiCl₃* → TiCl₂* + Cl*", "notation": "A star marks what is bound to the surface.", "surface": "bare α-Al₂O₃(0001), carrying the product of TiCl₄ → TiCl₃* + Cl*. Its Ti atom is bonded to three O of the face's own", "molecules": ["TiCl₄, titanium tetrachloride"], "series": [{"series": "on several surfaces: first TiCl₄ dissociates at its bond to Cl; and in this step the fragment gives Cl to the face", "what_changes": "the surface", "here": "bare α-Al₂O₃(0001)"}, {"series": "on bare α-Al₂O₃(0001): first MCl₄ dissociates at its bond to Cl; and in this step the fragment gives Cl to the face", "what_changes": "the central atom M", "here": "Ti"}, {"series": "on bare α-Al₂O₃(0001): first TiL₄ dissociates at its bond to L; and in this step the fragment gives L to the face", "what_changes": "the ligand L", "here": "Cl"}, {"series": "on bare α-Al₂O₃(0001): TiCl₄ loses one Cl after another, the first as it arrives from the gas", "what_changes": "the number of ligands already lost", "here": 1}], "method": {"slab": "The slab was cut from the bulk crystal, with 4 Al–O₃–Al layers, of which the lowest is held. Its back is bare and relaxed. The cell has r²SCAN+rVV10's own lattice constants. For this record DFT relaxed all but the 35 held atoms of the slab's 145 (Al₅₆TiO₈₄Cl₄), in a periodic cell of 12.58 by 12.58 Å at 120° (1.37 nm²) that is 22.5 Å high. Any DFT that went into making the slab beforehand, as for its lattice constants, was done in our DFT code, another plane-wave PAW code.", "dft": "Plane-wave PAW DFT in VASP 6.6.1, with a cutoff of 500 eV, the Γ point alone, Gaussian smearing of 0.01 eV and a dipole correction. The PAW datasets are VASP's Al, Cl_h, O_GW_new and Ti_sv_GW, whose projectors are applied in real space on slabs. Structures were converged on r²SCAN+rVV10's own forces, to 0.03 eV/Å unless a doubt says otherwise, by our optimiser, in which a learned potential only chooses the next point. Each energy is then a single point from a fresh start, with its total moment held at a whole number. Where a closed shell on a slab had orbitals that polarise easily, or a narrow gap, a start with opposed moments was tried too, and a triplet if that won, if the gap was narrow or, in r²SCAN+rVV10, if one atom had filled and empty levels close together. A molecule with a small gap was tried at other total moments. Other methods began from r²SCAN+rVV10's moments, and on a slab kept an open shell's total. The lowest state is given, and that search can miss a lower one. The values in HSE06-D3(BJ), rev-vdW-DF2 and RPBE are such single points on r²SCAN+rVV10's structures, and not those methods' own minima or saddles. RPBE has no dispersion term, so can put a state that dispersion binds, as it does a large adsorbed molecule, far too high. Short launches in RPBE start each run, seed its spins, and print the charges of r²SCAN+rVV10's orbitals, which they then hold still. Their energies and forces, of which VASP can warn, aren't used.", "search": "Paths were searched with the potential PET-MAD (PET-MAD-S 1.6, learned from r²SCAN without spin), with D3(BJ) added. From 9 choices of reacting atoms it relaxed 194 poses with the bonds half made, tried to climb from 21 of them to saddles, and drove the bonds from 20 other starts, and found 17 paths, repeats included. The choices were of these sorts: towards an Al atom bonded to one Cl and three O, with the Ti brought to an O atom bonded to three Al; towards an Al atom bonded to one Cl and three O; towards an Al atom bonded to three O, with the Ti brought to an O atom bonded to three Al; towards an Al atom bonded to three O. A second learned potential made 128 further searches for saddles. 4 of the lowest paths were then tried in DFT. The record gives one that runs downhill from the gas if there is one, and otherwise the lowest, preferring those without side reactions. Each saddle has a negative curvature in DFT, and was followed down on both sides. A lower path, or another reaction altogether, may exist."}, "known_errors": ["This sort of step hasn't been checked against measurements. Where 17 of our saddles' energies from the gas were set against experiments, mostly for small molecules on silicon and metals, r²SCAN+rVV10 was off by 0.38 eV on average (70% of their mean size), and too low in 16. On the same structures the error was 0.30 eV (55%) in rev-vdW-DF2, 0.28 eV (51%) in RPBE. These checks, and any counts of repeated searches, are from calculations in our DFT code, another code. On our DFT code's structures for 81 cases, VASP's barriers and energies differed from that code's by a mean 0.016 eV in r²SCAN+rVV10 (1.4% of their mean size), by 0.009 eV or less in HSE06-D3(BJ) and RPBE (under 1%), and by 0.031 eV in rev-vdW-DF2 (3%). In the 38 quickest of 64 cases that were repeated whole, r²SCAN+rVV10's values differed by a median 0.013 eV (1%). But three of those searches ended with another path or site, and had values up to fourfold, or 1.5 eV, apart.", "In 97 random steps of this kind, searched with one potential, a second search with twice the tries found a path more than 0.1 eV lower, or one with no barrier, in 16, where barriers averaged 0.9 eV. Three slower ones hadn't ended, and neither search can find a mechanism that wasn't among its routes.", "In our DFT code, a finer k-mesh moved barriers and reaction energies by under 0.01 eV on average (under 1%), and by 0.17 eV at most.", "Energies are electronic ones, extrapolated to no smearing, with no zero-point, thermal or entropy terms and no spin–orbit coupling. They hold for this slab and coverage, and the slab's size wasn't varied for this case."], "reacting_bonds": {"site_and_mechanism": "towards an Al atom bonded to one Cl and three O", "bonds_to_break": ["Ti141–Cl142"]}, "outcome": "One saddle was found on the path.", "values": [{"quantity": "barrier", "definition": "The energy of the saddle less that of the surface before the step.", "eV": null, "withheld_because": ["The path's saddle only joins two like structures, in which like atoms have changed places, so it isn't this step's."]}, {"quantity": "reverse barrier", "definition": "The energy of the saddle less that of the path's end.", "eV": null, "withheld_because": ["The path's saddle only joins two like structures, in which like atoms have changed places, so it isn't this step's."]}, {"quantity": "reaction energy", "definition": "The energy of the path's end less that of the surface before the step. It's negative where the step releases energy. The product is the minimum in which this path ends, and may not be the lowest.", "eV": null, "withheld_because": ["The path's saddle only joins two like structures, in which like atoms have changed places, so it isn't this step's."]}], "notes": ["A separate search over sites and conformers found no product of this equation alone that lies more than 0.05 eV below this path's.", "No rate is given, since the barrier or the vibrations that were calculated don't support one.", "HSE06-D3(BJ)'s exact exchange is on VASP's coarser grid (PRECFOCK = Fast). "], "states": {"about": "All of these are r²SCAN+rVV10's, unless a key names another method. An atom's number is its place in the cell, and a bonded neighbour is any atom within about 1.3 times the sum of the covalent radii, which at a saddle can be a mere contact. Energies count from the surface before the step, with any arriving gas far away. An imaginary wavenumber is from DFT's curvature along a direction that the optimiser's model gave, so its size is roughly a lower limit. A slab's gap and edges are those of the whole thin slab at its k-points, surface states and underside included, so they aren't the material's own. The dipole is the whole cell's, and is positive where its positive end is on top. Bader's charges are from VASP's smooth valence density, in basins that critic2 found, and in tests lay up to 0.23 e from those of our DFT code (about 6% of Si's, and 10% of H's). ", "in_order": [{"state": "the surface before the step", "is": "a minimum", "energy_eV": 0.0, "lengths_Å": {"Ti141–Cl142": 2.49}, "bonded_neighbours_Å": {"Ti141": "O125 1.82, O132 1.95, O118 2.05, Cl144 2.19, Cl142 2.49, Cl145 2.70", "Cl142": "Al139 2.21, Ti141 2.49"}, "bader_charges_e": {"Ti141": 2.17, "Cl142": -0.71}, "gap_eV": {"r²SCAN+rVV10": 2.01, "HSE06-D3(BJ)": 3.13}, "band_edges_from_the_vacuum_eV": {"r²SCAN+rVV10": {"highest_filled": -6.94, "lowest_empty": -4.93}, "HSE06-D3(BJ)": {"highest_filled": -7.57, "lowest_empty": -4.44}}, "dipole_e_Å": -0.68}, {"state": "the path's start", "is": "a minimum", "energy_eV": 0.0, "lengths_Å": {"Ti141–Cl142": 2.49}}, {"state": "the saddle", "is": "a saddle", "energy_eV": 0.35, "lengths_Å": {"Ti141–Cl142": 3.32}, "bonded_neighbours_Å": {"Ti141": "O125 1.85, O118 1.86, O132 1.99, Cl144 2.20, Cl145 2.54", "Cl142": "Al139 2.11"}, "bader_charges_e": {"Ti141": 2.17, "Cl142": -0.8}, "gap_eV": {"r²SCAN+rVV10": 2.23, "HSE06-D3(BJ)": 3.32}, "dipole_e_Å": -0.87}, {"state": "the path's end", "is": "a minimum", "energy_eV": 0.0, "lengths_Å": {"Ti141–Cl142": 4.24}, "bonded_neighbours_Å": {"Ti141": "O118 1.82, O125 1.94, O132 2.05, Cl144 2.19, Cl145 2.48, Cl143 2.73", "Cl142": "Al139 2.14"}, "bader_charges_e": {"Ti141": 2.17, "Cl142": -0.8}, "gap_eV": {"r²SCAN+rVV10": 2.02, "HSE06-D3(BJ)": 3.14}, "dipole_e_Å": -0.67, "other_bonds_since_the_reactants": "Al104–O125 and Ti141–Cl143 formed, and Al104–O118 parted"}]}, "structures": {"about": "Positions in Å of the reacting groups and the atoms that hold them, with the vacuum along +z. The slab is periodic in its plane, so two bonded atoms may be printed a cell apart. The minima and saddles are r²SCAN+rVV10's.", "the path's start": "O118 10.51 3.44 12.60; O125 9.62 0.98 13.10; O132 12.14 1.60 12.70; Al139 8.93 4.18 13.11; Ti141 10.78 2.02 14.04; Cl142 9.39 3.71 15.22; Cl143 9.62 -1.87 15.33; Cl144 10.79 0.89 15.92; Cl145 13.01 2.96 15.22", "the saddle": "O118 10.45 3.56 12.86; O125 9.65 1.00 12.97; O132 12.09 1.62 12.60; Al139 8.78 4.31 13.29; Ti141 10.74 2.11 13.98; Cl142 8.86 4.45 15.40; Cl143 9.94 -1.56 15.36; Cl144 10.06 1.54 15.99; Cl145 12.93 2.56 15.19", "the path's end": "O118 10.41 3.63 13.10; O125 9.69 1.12 12.72; O132 12.09 1.62 12.60; Al139 8.66 4.38 13.43; Ti141 10.72 2.10 14.04; Cl142 7.98 5.07 15.33; Cl143 10.44 -0.34 15.23; Cl144 9.68 2.61 15.90; Cl145 12.88 2.45 15.21"}, "run_times": ["search for the lowest product with the learned potential PET-MAD and D3(BJ), 2 runs (145 atoms): 421 to 751 s each on 16 vCPUs (AMD EPYC).", "first guesses at the step's saddles with the learned potential PET-MAD and D3(BJ), 2 runs (145 atoms): 492 s each on 16 vCPUs (AMD EPYC).", "relaxations with a learned potential, and not DFT, 2 runs (145 atoms): 15 to 48 s each on one shared H100.", "checks of the proposed structures with the learned potential PET-MAD and D3(BJ), 3 runs (145 atoms): 26 to 99 s each on 8 vCPUs (AMD EPYC, Intel Xeon).", "r²SCAN+rVV10 relaxation in VASP, with the learned potential PET-MAD choosing the steps, 6 runs (140 to 145 atoms): 286 to 730 s each on 32 vCPUs (AMD EPYC, Intel Xeon).", "r²SCAN+rVV10 single point in VASP, after a rough start in RPBE, 9 runs (140 to 145 atoms): 294 to 960 s each on 32 vCPUs (AMD EPYC, Intel Xeon).", "r²SCAN+rVV10 relaxation of a molecule in VASP, with the learned potential PET-MAD choosing the steps (5 atoms): 191 s on 8 vCPUs (AMD EPYC).", "r²SCAN+rVV10 single point of a molecule in VASP, after a rough start in RPBE (5 atoms): 210 s on 8 vCPUs (AMD EPYC).", "search for the step's paths with the learned potential PET-MAD and D3(BJ) (145 atoms): 3,351 s on 16 vCPUs (AMD EPYC).", "searches for saddles and their ends with a learned potential, and not DFT, 3 runs (145 atoms): 9 to 38 s each on one shared H100.", "turning groups about their bonds, with no energies: 3 s on 4 vCPUs (AMD EPYC).", "r²SCAN+rVV10 search for saddles and their ends in VASP, with the learned potential PET-MAD choosing the steps (145 atoms): 5,762 s on 32 vCPUs (AMD EPYC).", "rev-vdW-DF2 single point in VASP, after a rough start in RPBE, 3 runs (145 atoms): 745 to 1,077 s each on 16 vCPUs (AMD EPYC, Intel Xeon).", "RPBE single point in VASP, after a rough start in RPBE, 3 runs (145 atoms): 593 to 807 s each on 16 vCPUs (AMD EPYC, Intel Xeon).", "HSE06-D3(BJ) single point in VASP, after a rough start in RPBE, 3 runs (145 atoms): 437 to 999 s each on 32 vCPUs (AMD EPYC).", "r²SCAN+rVV10 force constants by finite differences in VASP, 3 runs (145 atoms): 4,625 to 7,998 s each on 32 vCPUs (AMD EPYC, Intel Xeon)."]}